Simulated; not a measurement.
{"formula": "CaHfO3", "space_group": "P4mm", "property": "orbital make-up of the electronic states", "method": {"name": "r²SCAN, with Löwdin's projections of the states", "program": "our DFT code", "known_error": "In our tests on 61 crystals, our DFT code and VASP agreed within 0.05 eV on a centre and 1 point on a share nine times in ten, but another choice of orbitals often changes a share by 10 to 60% of itself, and typically moves a centre by 0.1 eV, or by 0.3 for an early metal's d and 0.7 for a metal's p."}, "notes": ["Our DFT code projects the states on free atoms' orbitals, made orthogonal by Löwdin's method, and our own script averages over energy, so counts and shares are approximate.", "A shell's centre is the mean energy of the middle 80% of its filled states, over all its element's atoms, and its marks are the means around their 10% and 90% points. Its count includes its share of the bonds, so a formally empty shell has one too.", "What a shell has below the lowest energy that is counted, as in the 2s bands of N, O and F, is left out, so its count can be short.", "Energies are from the valence-band top, and states are counted down to −12 eV. A shell may have gaps between its marks, so its centre is a mean and needn't be a level. Weight in a distant band can pull a mark far out, and the centre too.", "The shares of the highest filled and the lowest empty state are means over any states that are degenerate with them. Those within 0.3 eV can differ, since a flatter band nearby can outweigh that state.", "The rest of the states lies in shells that aren't named, such as most elements' outer s, or in no orbital, as between the atoms. Most metals' empty p shells aren't projected on, so their neighbours' counts and shares take in part of that weight.", "The empty d shell of Ca is projected on for the shares, and not for the counts.", "The d shell of Ca is wide enough to take in part of the neighbours' states, so its weight in the filled states can be too high.", "These states are calculated without spin–orbit coupling, which would split Hf 5d.", "The remaining notes are on the crystal's structure and ground state.", "The gap in r²SCAN is typically 20 to 30% too narrow, by our tests."], "caution": "The crystal's structure or ground state is in some doubt; see the notes after the results.", "values": {"filled_shells": {"Hf 5d": {"electrons_per_atom": 1.8, "centre_eV": -3.09, "lower_mark_eV": -4.0, "upper_mark_eV": -1.5}, "O 2p": {"electrons_per_atom": 5.1, "centre_eV": -2.02, "lower_mark_eV": -3.8, "upper_mark_eV": -0.6}}, "shares_within_0.3_eV_of_the_valence_band_top_percent": {"O 2p": 96, "Ca 3d": 2, "Hf 5d": 1, "the rest": 1}, "shares_within_0.3_eV_of_the_conduction_band_bottom_percent": {"Hf 5d": 54, "Ca 3d": 18, "O 2p": 2, "the rest": 25}, "shares_of_the_highest_filled_state_percent": {"O 2p": 98, "Ca 3d": 1, "the rest": 1}, "shares_of_the_lowest_empty_state_percent": {"Hf 5d": 77, "Ca 3d": 22}}, "structure": {"cell": {"a": 4.041, "c": 4.233}, "sites": [["Ca", "1a", 0, 0, 0], ["Hf", "1b", 0.5, 0.5, 0.6009], ["O", "1b", 0.5, 0.5, 0.136], ["O", "2c", 0.5, 0, 0.6801]], "relaxed_in": "r²SCAN", "starting_structure": "a guess, made by putting other elements into a known structure and scaling its cell"}, "ground_state": {"method": "r²SCAN", "program": "our DFT code", "energy_above_hull_meV_per_atom": 131, "magnetic_order": "none"}, "notes_on_the_results": {"notes": ["The remaining notes are on the crystal's structure and ground state.", "The crystal's relaxation moved far from the starting structure.", "The crystal lies 131 meV per atom above another structure of this formula, one from the Materials Project in space group Pnma."]}, "run_times": {"this_property": ["Our DFT code, r²SCAN single point with density of states, 2 runs (5 atoms, 6×6×6 k-mesh, 2,548-point k-mesh for the density of states): 22 s each on 4 vCPUs (AMD EPYC).", "Of these, the runs added for the analysis of the shells (methods run: r²SCAN) used 88 vCPU-seconds.", "Of these, the runs added for the analysis of the band edges (methods run: r²SCAN) used 88 vCPU-seconds.", "A calculation may also rest on runs that weren't added for it."]}}